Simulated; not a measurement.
{"formula": "CsPdCl3", "space_group": "Ibam", "property": "relaxed structure and formation energy", "method": {"name": "r²SCAN+rVV10", "program": "dft", "known_error": "On compounds with a large volume per atom in our tests, it missed measured formation enthalpies by 0.06 eV per atom and volumes by 1.7% on average. Its competing phases and elements may have used any of our builds. Put on one zero, their energies agreed within 0.13 meV per atom in nine of ten, but about one magnetic run in fifty ended in another state."}, "notes": ["A learned potential took the relaxation's first steps, and DFT finished it. No distortion of lower symmetry was looked for, except any that an order of spins or orbitals brings, so the crystal may be unstable against one.", "The hull is built from a list of measured and predicted phases of these elements, in the same method. Most of those were relaxed by a learned potential and then loosely by DFT, which in a few left the potential's cell as it was.", "In our tests the cohesive energies of 22 transition metals missed by 0.4 eV per atom on average, and a compound carries its elements' errors in proportion.", "A label such as Cl1 counts that element's sites, in the structure's order.", "The formation energy is relative to bcc Cs, fcc Pd (ferromagnetic in r²SCAN+rVV10, unlike the real metal; the moments lower that metal by about 10 meV per Pd atom) and Cl₂ molecules.", "In our tests on compounds of Rh, Ir, Pd, Pt or Au with oxygen or a halogen, the gap in r²SCAN+rVV10 was typically 30 to 50% narrower than HSE06's, which may itself be too wide."], "structure": {"cell": {"a": 10.597, "b": 13.689, "c": 8.204}, "sites": [["Cs", "8g", 0, 0.1767, 0.25], ["Pd", "8j", 0.1462, 0.4487, 0], ["Cl", "8j", 0.062, 0.6064, 0], ["Cl", "8j", 0.1522, 0.0065, 0], ["Cl", "8j", 0.2215, 0.292, 0]], "relaxed_in": "r²SCAN+rVV10", "before_relaxation": {"source": "a calculated one from the Materials Project", "space_group": "Ibam", "cell": {"a": 10.634, "b": 13.801, "c": 8.675}, "sites": [["Cs", "8g", 0, 0.176, 0.25], ["Pd", "8j", 0.1456, 0.4481, 0], ["Cl", "8j", 0.0625, 0.605, 0], ["Cl", "8j", 0.1526, 0.0044, 0], ["Cl", "8j", 0.2185, 0.2919, 0]]}}, "values": {"formation_energy_eV_per_atom": -1.392, "energy_above_hull_meV_per_atom": 48, "cohesive_energy_eV_per_atom": 3.22, "band_gap_eV": 1.68, "gap_is_direct": true, "least_direct_gap_eV": 1.68, "density_g_per_cm3": 3.86, "volume_Å3_per_atom": 29.75, "magnetic_order": "none", "dimensions_of_bonding": 3, "is_polar": false, "nearest_neighbours_Å": {"Pd–Cl": 2.28, "Cs–Cl": 3.49}, "neighbours": {"Cs": "10 Cl at 3.49 to 3.67 Å", "Pd": "4 Cl at 2.28 to 2.34 Å [PdCl₄ square]", "Cl1": "2 Pd at 2.33 and 2.34 Å (94° apart) and 2 Cs at 3.67 Å", "Cl2": "1 Pd at 2.28 Å and 4 Cs (2 at 3.50 and 2 at 3.62 Å)", "Cl3": "1 Pd at 2.29 Å and 4 Cs (2 at 3.49 and 2 at 3.62 Å)"}, "shortest_distances_of_other_pairs_Å": {"Pd–Pd": 3.4}, "lowest_mixture_of_other_formulas": [{"formula": "CsPd2Cl5", "space_group": "Pnma", "share_of_atoms": 0.533, "formation_energy_eV_per_atom": -1.142, "structure_is_from": "the Materials Project"}, {"formula": "Cs2PdCl4", "space_group": "P4/mmm", "share_of_atoms": 0.467, "formation_energy_eV_per_atom": -1.689, "structure_is_from": "the Materials Project"}], "energy_above_that_mixture_meV_per_atom": 5}, "notes_on_the_results": {"notes": ["Through its 4 Cl, Pd shares an edge with 1 Pd. That count leaves out Cs.", "The crystal lies 48 meV per atom above another structure of this formula, one from the Materials Project in space group Pm-3m. That structure has a formation energy of −1.440 eV per atom and 24.7 Å³ per atom, and is listed with 5 atoms in its primitive cell. On its own mesh of k-points, that structure's gap is 0.3 eV in r²SCAN+rVV10 (a full calculation may find another magnetic order, and a gap that differs by about 1 eV).", "No moments survive from a start with parallel spins.", "The band gap is direct, at the zone-boundary point k = (0, 1, 0). Here k is in the reciprocal axes of the conventional cell."]}, "run_times": {"relaxation_and_ground_state": ["r²SCAN+rVV10 single point, 2 runs (20 atoms): 10 s (3×3×3 k-mesh, spin-polarised) and 13 s (72 k-points) on 16 vCPUs (AMD EPYC).", "r²SCAN+rVV10 relaxation (20 atoms, 3×3×3 k-mesh, 6 steps): 8 s on 16 vCPUs (AMD EPYC).", "r²SCAN+rVV10 single point with band energies (20 atoms, 3×3×3 k-mesh, bands at 35 k-points): 13 s on 16 vCPUs (AMD EPYC).", "r²SCAN+rVV10 single point with band energies (20 atoms, 3×3×3 k-mesh, bands at 4 k-points): 16 s on 4 vCPUs (AMD EPYC).", "Together these used 13 vCPU-minutes."]}}